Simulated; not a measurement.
{"formula": "C3H5F5N2O2V2", "space_group": "P2_1", "property": "orbital make-up of the electronic states", "method": {"name": "r²SCAN+rVV10, with Löwdin's projections of the states", "program": "our DFT code", "known_error": "In our tests on 61 crystals, our DFT code and VASP agreed within 0.05 eV on a centre and 1 point on a share nine times in ten, but another choice of orbitals often changes a share by 10 to 60% of itself, and typically moves a centre by 0.1 eV, or by 0.3 for an early metal's d and 0.7 for a metal's p."}, "notes": ["Our DFT code projects the states on free atoms' orbitals, made orthogonal by Löwdin's method, and our own script averages over energy, so counts and shares are approximate.", "A shell's centre is the mean energy of the middle 80% of its filled states, over all its element's atoms, and its marks are the means around their 10% and 90% points. Its count includes its share of the bonds, so a formally empty shell has one too.", "Energies are from the valence-band top, and states are counted down to −12 eV. A shell may have gaps between its marks, so its centre is a mean and needn't be a level. Weight in a distant band can pull a mark far out, and the centre too.", "The shares of the highest filled and the lowest empty state are means over any states that are degenerate with them. Those within 0.3 eV can differ, since a flatter band nearby can outweigh that state.", "The rest of the states lies in shells that aren't named, such as most elements' outer s, or in no orbital, as between the atoms. Most metals' empty p shells aren't projected on, so their neighbours' counts and shares take in part of that weight.", "The remaining notes are on the crystal's structure and ground state.", "Without a U, the gap in r²SCAN+rVV10 of a compound with moments on an open d shell can be several times too narrow.", "r²SCAN+rVV10 can choose the wrong magnetic order, or give one to a crystal that really has none."], "caution": "Some of these results are doubtful; see the notes after them.", "values": {"filled_shells": {"V 3d": {"electrons_per_atom": 2.9, "centre_eV": -3.59, "lower_mark_eV": -6.8, "upper_mark_eV": -0.1}, "C 2p": {"electrons_per_atom": 2.6, "centre_eV": -5.84, "lower_mark_eV": -10.3, "upper_mark_eV": -1.4}, "O 2p": {"electrons_per_atom": 4.6, "centre_eV": -3.56, "lower_mark_eV": -5.0, "upper_mark_eV": -3.0}, "N 2p": {"electrons_per_atom": 3.1, "centre_eV": -6.58, "lower_mark_eV": -10.9, "upper_mark_eV": -3.2}, "H 1s": {"electrons_per_atom": 0.5, "centre_eV": -7.67, "lower_mark_eV": -10.6, "upper_mark_eV": -6.1}, "F 2p": {"electrons_per_atom": 5.6, "centre_eV": -5.35, "lower_mark_eV": -7.0, "upper_mark_eV": -3.8}}, "shares_within_0.3_eV_of_the_valence_band_top_percent": {"V 3d": 85, "F 2p": 13, "the rest": 1}, "shares_within_0.3_eV_of_the_conduction_band_bottom_percent": {"V 3d": 70, "O 2p": 23, "F 2p": 3, "the rest": 3}, "shares_of_the_highest_filled_state_percent": {"V 3d": 85, "F 2p": 14, "the rest": 1}, "shares_of_the_lowest_empty_state_percent": {"V 3d": 71, "O 2p": 23, "F 2p": 2, "H 1s": 1, "the rest": 3}}, "structure": {"cell": {"a": 7.009, "b": 17.201, "c": 7.254, "beta": 117.31}, "sites": [["V", "2a", 0.0669, -0.0039, 0.3483], ["V", "2a", 0.1387, 0.6001, 0.4124], ["V", "2a", 0.3381, 0.0976, 0.0751], ["V", "2a", 0.4139, 0.5, 0.1387], ["C", "2a", 0.1098, 0.8627, 0.8176], ["C", "2a", 0.1703, 0.748, 0.9719], ["C", "2a", 0.1804, 0.8139, 0.7142], ["C", "2a", 0.3109, 0.282, 0.7402], ["C", "2a", 0.3834, 0.2865, 0.4739], ["C", "2a", 0.4342, 0.3567, 0.5708], ["O", "2a", 0.0569, 0.9083, 0.2737], ["O", "2a", 0.1291, 0.6889, 0.3474], ["O", "2a", 0.2512, 0.1826, 0.0798], ["O", "2a", 0.327, 0.4142, 0.1284], ["N", "2a", 0.1049, 0.8203, 0.9758], ["N", "2a", 0.2163, 0.7432, 0.8137], ["N", "2a", 0.3083, 0.2413, 0.583], ["N", "2a", 0.3882, 0.352, 0.7348], ["H", "2a", 0.0646, 0.8428, 0.0842], ["H", "2a", 0.0642, 0.923, 0.7926], ["H", "2a", 0.1831, 0.7021, 0.0776], ["H", "2a", 0.204, 0.8228, 0.5792], ["H", "2a", 0.2682, 0.6937, 0.7736], ["H", "2a", 0.2488, 0.186, 0.5473], ["H", "2a", 0.2604, 0.2614, 0.8513], ["H", "2a", 0.3874, 0.2655, 0.3361], ["H", "2a", 0.4112, 0.3968, 0.8347], ["H", "2a", 0.4945, 0.4093, 0.5365], ["F", "2a", 0.061, 0.1095, 0.4679], ["F", "2a", 0.0807, 0.0561, 0.8442], ["F", "2a", 0.1291, 0.4902, 0.534], ["F", "2a", 0.1543, 0.542, 0.9061], ["F", "2a", 0.2733, 0.0414, 0.2713], ["F", "2a", 0.3427, 0.5549, 0.333], ["F", "2a", 0.3014, 0.9848, 0.6281], ["F", "2a", 0.3725, 0.6137, 0.6962], ["F", "2a", 0.4642, 0.9866, 0.0514], ["F", "2a", 0.4613, 0.1123, 0.8893]], "relaxed_in": "r²SCAN+rVV10", "starting_structure": "a measured one from the Crystallography Open Database"}, "ground_state": {"method": "r²SCAN+rVV10", "program": "our DFT code", "energy_above_hull_meV_per_atom": 121, "magnetic_order": "ferrimagnetic"}, "notes_on_the_results": {"notes": ["What a shell has below the lowest energy that is counted, as in the 2s bands of N, O and F, is left out, so its count can be short. That limit may run through a band here, so the marks and centres of C 2p, N 2p and H 1s may depend on it.", "The remaining notes are on the crystal's structure and ground state.", "Its opposed V moments are equal, as in an antiferromagnet, and it counts as ferrimagnetic only because no symmetry relates their sites."]}, "run_times": {"this_property": ["Our DFT code, r²SCAN+rVV10 single point with density of states (76 atoms, 48 k-points, 324-point k-mesh for the density of states, spin-polarised): 16 min on 16 vCPUs (AMD EPYC)."]}}